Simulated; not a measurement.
{"formula": "Zr4Fe7Ge6", "space_group": "Im-3m", "property": "magnetic ground state among collinear orders", "method": {"name": "r²SCAN", "program": "dft", "known_error": "On metals of V to Ni other than oxides and halides in our tests, it told rightly whether a magnet has a net moment or is an antiferromagnet in 82 of 96, made strong magnets' net moments 14% too large on average, and gave moments to 13 of 22 that have no magnetic order. Its competing phases and elements may have used any of our builds. Put on one zero, their energies agreed within 0.13 meV per atom in nine of ten, but about one magnetic run in fifty ended in another state."}, "notes": ["The moments are spins alone, and a site's is that within a sphere whose radius is about 0.4 of its atom's shortest bond.", "A label such as Fe1 counts that element's sites, in the structure's order.", "r²SCAN puts the magnetic metals Cr, Fe and Co too low in energy beside many of their compounds, so one that has been made can seem unstable, most of all where that element is among its competing phases.", "Plain r²SCAN's moments in the antiferromagnetic metals that we tested were about right where the measured ones are large, but 1 to 2 μB too high where those are about 2 μB or less. Plain r²SCAN also gives moments, small or large, to many metals that have no magnetic order."], "caution": "Some of these results are doubtful; see the notes after them.", "values": {"magnetic_order": "antiferromagnetic", "kind_of_order_is_decided_in_this_method": true, "net_moment_μB_per_formula_unit": 0.0, "site_moments_μB": {"Fe1": [2.53, -2.53], "Fe2": [2.36, -2.36, 2.25, -2.25, 2.22, -2.22], "Ge": [0.06, -0.06, 0.03, -0.03]}, "list_of_orders": [{"order": "the ground state's order (spins opposed in 1/3 of the Fe2–Fe2 pairs at 2.85 Å, none at 4.03 Å and half of the Fe1–Fe2 pairs at 4.50 Å)", "energy_meV_per_magnetic_atom": -102}, {"order": "spins opposed in 1/3 of the Fe2–Fe2 pairs at 2.85 Å, 1/3 at 4.03 Å and 5/6 of the Fe1–Fe2 pairs at 4.50 Å", "energy_meV_per_magnetic_atom": -91}, {"order": "spins opposed in none of the Fe2–Fe2 pairs at 2.85 Å, none at 4.03 Å and all of the Fe1–Fe2 pairs at 4.50 Å", "energy_meV_per_magnetic_atom": -89}, {"order": "spins opposed in all of the Fe2–Fe2 pairs at 2.85 Å, none at 4.03 Å and half of the Fe1–Fe2 pairs at 4.50 Å", "energy_meV_per_magnetic_atom": -48}, {"order": "parallel spins", "energy_meV_per_magnetic_atom": 0}]}, "structure": {"cell": {"a": 8.007}, "sites": [["Zr", "8c", 0.25, 0.25, 0.25], ["Fe", "2a", 0, 0, 0], ["Fe", "12d", 0.25, 0, 0.5], ["Ge", "12e", 0.3158, 0, 0]], "relaxed_in": "r²SCAN", "starting_structure": "a calculated one from the Alexandria database"}, "ground_state": {"method": "r²SCAN", "program": "dft", "energy_above_hull_meV_per_atom": 71}, "notes_on_the_results": {"notes": ["By their coarse meshes of k-points, the list's energies can be several meV off.", "Spins are opposed in 1/3 of the Fe2–Fe2 pairs at 2.83 Å and in none at 4.00 Å.", "This is the lowest state found from 14 collinear starts. The list's distances and energies, per Fe, are from rougher runs with fewer k-points, on the structure relaxed from parallel spins. With the two compared states relaxed and with the full k-points, this state lies 111 meV per Fe below parallel spins. The list leaves out further states, from −79 up.", "By our own fit to the orders' energies, the couplings compete. So a non-collinear order, which this search leaves out, is likely to be lower.", "In its magnetic order, a distortion strains the crystal by up to 0.4% and shifts atoms by up to 0.01 Å, which is averaged out in the structure that is given."]}}